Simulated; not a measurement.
{"formula": "Ni2HfGa", "space_group": "Fm-3m", "property": "thermal expansion", "method": {"name": "the quasi-harmonic approximation to first order (Grüneisen's relation), by finite displacements in r²SCAN", "program": "The DFT code for the forces and stresses, with our own scripts for the phonons and their sums", "known_error": "In our test of r²SCAN on 24 metals, mostly elements, the mean coefficient near 300 K was typically 10% from the measured one, and nine in ten were within 27%."}, "notes": ["The phonons are frozen waves at 3 special wavevectors, in supercells of up to 16 atoms, with the crystal pulled and pushed by up to 0.8%.", "The modes and the stiffness are kept as at 0 K, so above 300 K a real crystal's coefficient usually rises further than these do.", "The full quasi-harmonic approximation, which lets the crystal soften as it swells, is no surer than the first order. Here the full approximation takes each frequency as a straight line in the strain. In our test on seven cubic crystals, a fifth to a third of its rise over the first-order value came from that simplification.", "In our test, a finer set of wavevectors typically moved the Grüneisen parameter of a group of modes by under 0.1, but by up to 0.4, and its mean frequency by up to 6%.", "The listed modes are at the volume of 0 K, and their Grüneisen parameters are for pressure from all sides. A single mode's is less sure than a group's, above all at a low frequency.", "Left out are defects, melting and other changes of phase, and any anharmonicity beyond the modes' shift with strain.", "A mean coefficient is over the directions, and at one temperature unless a range is named. The bulk moduli are Reuss's bound. Those at 0 and 300 K are the static lattice's at those temperatures' volumes, so they have only the softening that comes from swelling. The modes are grouped by frequency, and their Grüneisen parameters are weighted by heat capacity. Those, the thermal pressures and any compliances are at the volume of 0 K with zero-point motion, and the mean coefficient is the thermal pressure over three times the modulus there.", "Wavevectors q are in the reciprocal axes of the conventional cell.", "The values leave out spin–orbit coupling.", "The remaining notes are on the crystal's structure and ground state.", "A real form can lie above another if it is made at high pressure or temperature. DFT can also misrank two forms, as r²SCAN puts rutile above anatase, and hcp Co above bcc."], "structure": {"cell": {"a": 6.024}, "sites": [["Ni", "8c", 0.25, 0.25, 0.25], ["Hf", "4a", 0, 0, 0], ["Ga", "4b", 0.5, 0.5, 0.5]], "relaxed_in": "r²SCAN", "starting_structure": "a measured one from the Crystallography Open Database"}, "values": {"mean_linear_expansion_at_300_K_1e-6_per_K": 12.2, "mean_linear_expansion_by_temperature_1e-6_per_K": {"100 K": 8.8, "200 K": 11.5, "300 K": 12.2, "400 K": 12.4, "500 K": 12.6, "700 K": 12.7, "1000 K": 12.8, "1300 K": 12.9}, "mean_linear_expansion_from_300_to_1000_K_1e-6_per_K": 12.6, "fully_quasi_harmonic_expansion_at_300_K_1e-6_per_K": 13.1, "electrons_part_of_expansion_1e-6_per_K": 0.1, "mean_gruneisen_parameter_at_300_K": 2.15, "mean_frequency_by_third_of_the_modes_cm-1": {"lowest": 87, "middle": 153, "highest": 192}, "gruneisen_parameter_by_third_of_the_modes": {"lowest": 2.2, "middle": 2.0, "highest": 2.3}, "part_of_mean_expansion_by_third_of_the_modes_1e-6_per_K": {"lowest": 4.3, "middle": 3.7, "highest": 4.2}, "thermal_pressure_at_300_K_MPa_per_K": 6.3, "zero_point_swelling_percent_of_volume": 0.39, "volume_at_300_K_Å3_per_atom": 13.83, "density_at_300_K_g_per_cm3": 10.98, "static_bulk_modulus_GPa": 176, "bulk_modulus_at_0_K_GPa": 174, "bulk_modulus_at_300_K_GPa": 168, "heat_capacity_at_constant_pressure_at_300_K_J_per_K_mol_atoms": 24.9, "specific_heat_at_300_K_J_per_g_K": 0.273, "electrons_part_of_heat_capacity_J_per_K_mol_atoms": 0.5, "calculated_wavevectors": [{"at": "q = (1/2, 0, 0)", "percent_of_zone": 25.0, "modes_as_cm-1_and_gruneisen_parameter": [[50, 3.6], [50, 3.6], [107, 1.9], [120, 2.2], [120, 2.2], [139, 2.8], [156, 1.9], [181, 2.1], [181, 2.1], [194, 2.38], [194, 2.38], [197, 2.1]]}, {"at": "q = (1/2, 1/2, 0)", "percent_of_zone": 50.0, "modes_as_cm-1_and_gruneisen_parameter": [[38, 1.7], [86, 1.8], [89, 1.9], [129, 2.9], [134, 1.8], [158, 1.9], [163, 2.1], [168, 1.9], [172, 2.18], [186, 2.5], [197, 2.46], [201, 2.32]]}, {"at": "W", "percent_of_zone": 25.0, "modes_as_cm-1_and_gruneisen_parameter": [[72, 1.9], [93, 2.0], [93, 2.0], [135, 1.5], [138, 1.9], [138, 1.9], [157, 2.2], [165, 2.1], [184, 2.5], [199, 2.38], [204, 2.26], [204, 2.26]]}]}, "measured": ["Measured: volume 13.81 Å³/atom (diffraction)."], "ground_state": {"method": "r²SCAN", "program": "dft", "energy_above_hull_meV_per_atom": 56, "magnetic_order": "none"}, "notes_on_the_results": {"notes": ["The wavevectors were chosen by the learned potentials PET-OMAD and PET-MAD, which give 14.1 and 13.4 × 10⁻⁶/K for the mean coefficient at 300 K, on structures that the potentials relaxed and DFT didn't. In our tests such a set typically missed a denser one's mean coefficient by 1%, and one time in ten by 4%.", "No mode at these wavevectors has a negative Grüneisen parameter.", "In DFT the crystal has no imaginary mode at the wavevectors that were calculated for these numbers, near the volume that zero-point motion gives it. The electrons are smeared by 0.25 eV, which can hide an instability that comes from states near the Fermi level. The crystal is stable throughout the zone in the learned potentials PET-OMAD, PET-MAD and PET-OMat, on structures that the potentials relaxed and DFT didn't.", "A separate calculation of its harmonic spectrum, by frozen waves, found no imaginary mode at its own wavevectors.", "The remaining notes are on the crystal's structure and ground state.", "The crystal lies 56 meV per atom above another structure of this formula, one from Alexandria in space group P6_3/mmc."]}, "run_times": {"this_property": ["The learned potential PET-OMAD, relaxation, and quasi-harmonic phonons in supercells (4-atom unit cell): 30 s on 4 vCPUs (AMD EPYC).", "The learned potential PET-MAD, relaxation, and quasi-harmonic phonons in supercells (4-atom unit cell): 43 s on 4 vCPUs (AMD EPYC).", "The learned potential PET-OMat, relaxation, and quasi-harmonic phonons in supercells (4-atom unit cell): 30 s on 4 vCPUs (AMD EPYC).", "r²SCAN single point, 6 runs (4 atoms, 14×14×14 k-mesh): 8 to 10 s each on 4 vCPUs (AMD EPYC), summing to 53 s.", "r²SCAN single point, 10 runs (16 atoms): from 17 s to 32 s (both of those: 120 k-points) on 16 vCPUs (AMD EPYC), summing to 3.9 min.", "Together these used 73 vCPU-minutes."]}}